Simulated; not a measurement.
{"formula": "Rb3Ce2PuTe6", "space_group": "C2/m", "property": "magnetic ground state among collinear orders", "method": {"name": "r²SCAN+rVV10", "program": "dft", "known_error": "On compounds of Ce, Yb and the actinides in our tests, it told rightly whether a magnet has a net moment or is an antiferromagnet in 29 of 41, and gave moments to 30 of 43 that have no magnetic order."}, "notes": ["The moments are spins alone, and a site's is that within a sphere whose radius is about 0.4 of its atom's shortest bond.", "The values with spin–orbit coupling rest on a further run, with no atom moved and the spins started along c. All the others leave it out. A small change in Ce's spin doesn't show that the coupling matters little.", "r²SCAN leaves the 4f electron of trivalent Ce at the Fermi level, which can make an insulator a metal. A partly filled 4f shell has several states in r²SCAN, and a calculation can end in one that is up to 0.1 eV per atom above the lowest.", "A partly filled 5f shell has several states in r²SCAN, and a calculation can end in one that is up to 0.1 eV per atom above the lowest, with another gap and another ranking of the magnetic orders.", "The moments on plutonium are the spins alone, without the orbital moment, which opposes the spin and is usually as large or larger. The real moments on plutonium, and their order, may be quite different, or they may vanish. With five 5f electrons plutonium's real moment is about 1 μB at most, and with six it is zero, so a larger spin here doesn't mean a larger real moment.", "Beside the open 4f shell of trivalent Ce, Eu or Yb, the gap in r²SCAN+rVV10 usually opens at the 4f levels, and was 4 to 8 times too narrow in our tests on five oxides.", "The moment on Ce is the spin alone, without the orbital moment, which opposes the spin and is usually larger."], "caution": "Some of these results are doubtful; see the notes after them.", "values": {"magnetic_order": "ferrimagnetic", "kind_of_order_is_decided_in_this_method": false, "net_moment_μB_per_formula_unit": 3.0, "magnetisation_T": 0.074, "site_moments_μB": {"Ce": -1.04, "Pu": 4.98}, "with_spin_orbit": {"sizes_of_spin_moments_μB": {"Ce": 1.02, "Pu": 4.79}, "net_spin_moment_μB_per_formula_unit": 2.87}, "without_it_on_the_same_k_points": {"sizes_of_spin_moments_μB": {"Ce": 1.04, "Pu": 4.98}, "net_spin_moment_μB_per_formula_unit": 3.0}, "list_of_orders_from_another_structure_or_filling": [{"order": "spins opposed in none of the Ce–Ce pairs at 4.66 Å, none of the Ce–Pu pairs at 4.66 Å and all at 8.79 Å", "energy_meV_per_magnetic_atom": -32}, {"order": "spins opposed in 2/3 of the Ce–Ce pairs at 4.66 Å, 1/3 of the Ce–Pu pairs at 4.66 Å and all at 8.79 Å", "energy_meV_per_magnetic_atom": -31}, {"order": "spins opposed in 2/3 of the Ce–Ce pairs at 4.66 Å, 1/3 of the Ce–Pu pairs at 4.66 Å and none at 8.79 Å", "energy_meV_per_magnetic_atom": -31}, {"order": "the ground state's order (spins opposed in none of the Ce–Ce pairs at 4.66 Å, all of the Ce–Pu pairs at 4.66 Å and all at 8.79 Å)", "energy_meV_per_magnetic_atom": -30}, {"order": "parallel spins", "energy_meV_per_magnetic_atom": 0}]}, "structure": {"cell": {"a": 8.04, "b": 14.003, "c": 8.813, "beta": 107.84}, "sites": [["Rb", "2a", 0, 0, 0], ["Rb", "4g", 0, 0.3322, 0], ["Ce", "4h", 0, 0.1664, 0.5], ["Pu", "2d", 0, 0.5, 0.5], ["Te", "4i", 0.2397, 0, 0.7071], ["Te", "8j", 0.2331, 0.3348, 0.7064]], "relaxed_in": "r²SCAN+rVV10", "starting_structure": "a calculated one from the Alexandria database"}, "ground_state": {"method": "r²SCAN+rVV10", "program": "dft", "energy_above_hull_meV_per_atom": 0}, "notes_on_the_results": {"notes": ["By their coarse meshes of k-points, the list's energies can be several meV off.", "The magnetic order is undecided, since the lowest states are too close to rank with confidence. One of them has opposed spins and no net moment, and the values are for another. Spins are opposed in all of the Ce–Pu pairs at 4.65 Å and in none of the Ce–Ce pairs at 4.65 Å.", "This is the lowest state found from 13 collinear starts. The list's distances and energies, per Ce or Pu atom, are from rougher runs with fewer k-points, on the structure to which parallel spins first relaxed. With the two compared states relaxed and with the full k-points, this state lies 7.2 meV per Ce or Pu atom below parallel spins. The order that is lowest in the list has no final run to set against this one, so the pattern of the opposed spins is in doubt. The list leaves out further states, from −31 up.", "Parallel spins gain 248 meV per Ce or Pu atom when they are relaxed from the opposed order's symmetrised structure, with the net moment held at 7 μB in the primitive cell, instead of the 5.0 that they had reached freely. The comparison of the orders is with that state.", "The list is from before parallel spins gained 248 meV per Ce or Pu atom, so its differences hold much of that gain, and aren't couplings of the spins."]}}